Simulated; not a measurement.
{"case": "Cl as an interstitial at the interface of Ge on Si₀.₂₅Ge₀.₇₅(001)", "method": "The results below are calculated by density functional theory, and not measured. Each follows the name of its functional. The learned potential PET-MAD relaxed 184 starting structures. From its lowest, the roomiest holes, forms found in other regions and displacements of the best, r²SCAN in our DFT code (PAW, 500 eV, Gaussian smearing of 0.1 eV) relaxed 50 to 0.02 eV/Å on a shifted 3×3 k-mesh, and gave the listed sites' values on 7×7. The cell keeps the clean superlattice's size. HSE06, also in our DFT code, ran on the whole cell at r²SCAN's structures. Its value is its difference from r²SCAN on 2×2, added to r²SCAN's. Taking that on 2×2 with another shift instead moves the energies and shifts that are given by up to 0.01 eV. Band edges are the bulk crystal's in the same functional, placed in the cell by the potential at its atoms. For the lower density, only each region's lowest site, and any undistorted rival of a distorted one, were relaxed again by r²SCAN in a wider cell, with spin where they had it and values on 4×4. The meshes leave a change of under about 0.03 eV between the densities unresolved. A site has spin only where a moment is given. Nothing has spin–orbit coupling.", "check_against_measurements": "Eight partition energies, of B, P and As between Si or Ge and SiGe and of Be and Zn at junctions on GaAs and InP, were compared with values worked out from measured concentrations, after scaling to the measured alloy where that differed. r²SCAN had the preferred side right in all eight and missed them by 0.05 eV (root mean square), and HSE06 by 0.07 eV, against 0.12 eV for guessing no preference. Arsenic was tested only against Ge, and the values on Si are means over two ordered alloys, of which that with 25% Ge gave P no preference. No measurement tested the segregation energies to the interface itself, the shifts, the offsets, any interstitial, any other dopant or host, or any other sort of junction.", "numerical_checks": "In 13 cases at such junctions, r²SCAN single points in VASP came within 0.02 eV of our DFT code's for one segregation energy each and any shift, and a finer k-mesh moved those by up to 0.02 eV. A longer search found no lower site for that energy. In eight more, with Li, Na, Cu, Br, Tl, Pb, Sc and Cd, r²SCAN in VASP came within 0.03 eV.", "limits": "This is one ordered interface at 0 K, with one dopant atom in each cell. It has no steps, dislocations, vacancies, clusters or second phases, which can dominate a real sample, and nothing tests whether so much of the dopant would dissolve.", "interface": "Calculated figures here are r²SCAN's, unless another method is named. The cell is a coherent (001) superlattice of 28 Å of Si₀.₂₅Ge₀.₇₅ and 29 Å of Ge, in the diamond structure, at r²SCAN's lattice constant of Si₀.₂₅Ge₀.₇₅ (a = 5.610 Å). The Ge is compressed by 1.2% in the plane. The Si₀.₂₅Ge₀.₇₅ is an ordered stand-in for the random alloy, in which every atom has one Si and three Ge neighbours. Its planes come in pairs, alternately of pure Ge and half Si, and it ends at both faces in one plane of pure Ge. The atoms and the period were relaxed in r²SCAN from the ideal lattice's sites. No intermixed or stepped interface was tried, and there are no dislocations.", "definitions": "The segregation energy is that of the cell with Cl on the lowest site found at the interface, less that with it on the lowest found in one side's interior, both as an interstitial. It is negative where the dopant prefers the interface, which reaches from about 2.8 Å under the boundary to 2.9 Å over it. The boundary is the height at which Si₀.₂₅Ge₀.₇₅, below, meets Ge. The energies in sites count from that lowest site at the interface. Every cell is neutral and has one dopant, so in an interior too the dopants form a sheet. Its carriers can pass to the other side, 1 to 2 nm away, so that reference isn't a bulk crystal's at a set Fermi level. The shift is the rise that the dopant gives to the bands of Ge against those of Si₀.₂₅Ge₀.₇₅, from the electrostatic potential at each side's deep atoms, followed along its slope to the boundary. Only one of the cell's two interfaces is doped. An offset is the edge of Ge less that of Si₀.₂₅Ge₀.₇₅. Cl was also tried in place of Ge or Si, with DFT only where the potential put that near the lowest. Sites that replace different atoms are compared at the chemical potentials that the crystals SiGe₃ and Ge set.", "warnings": ["The alloy is one ordered arrangement. In r²SCAN two such alloys on Si departed from a steady trend with Ge by about 0.1 eV in the conduction offset and 0.06 eV in donors' energies, so smaller values needn't have a random alloy's sign.", "Some of these results are doubtful; see the notes after them."], "dopant_density_in_1e14_per_cm2": 1.59, "segregation_energy_eV": {"from the interior of Si₀.₂₅Ge₀.₇₅": {"r2SCAN": -0.01, "HSE06": -0.03}, "from the interior of Ge": {"r2SCAN": -0.16, "HSE06": -0.18}}, "band_offset_shift_eV": {"r2SCAN": null, "HSE06": null}, "lowest_site_at_the_interface": {"relaxed_in": "r2SCAN", "place": "the interface", "sort": "as an interstitial", "height_over_the_boundary_A": -2.1, "neighbours": "1 Si at 2.15 Å and 1 Ge at 2.41 Å", "largest_move_of_another_atom_A": 1.0}, "partition_energy_eV": {"inside Ge less inside Si₀.₂₅Ge₀.₇₅": {"r2SCAN": 0.14, "HSE06": 0.15}}, "band_offsets_eV": {"r2SCAN": {"clean": {"valence": 0.2, "conduction": 0.07}}, "HSE06": {"clean": {"valence": 0.21, "conduction": 0.06}}}, "at_a_lower_density_in_r2SCAN": {"dopant_density_in_1e14_per_cm2": 0.79, "segregation_energy_eV": {"from the interior of Si₀.₂₅Ge₀.₇₅": 0.09, "from the interior of Ge": -0.18}, "band_offset_shift_eV": null, "neighbours_at_the_interface": "1 Si at 2.14 Å and 1 Ge at 2.36 Å"}, "over_all_sorts_of_site_in_r2SCAN": {"lowest_sort": {"at the interface": "as an interstitial", "inside Si₀.₂₅Ge₀.₇₅": "as an interstitial", "inside Ge": "in place of Ge"}, "segregation_energy_eV": {"from the interior of Si₀.₂₅Ge₀.₇₅": -0.01, "from the interior of Ge": 0.18}, "band_offset_shift_eV": null}, "sites": [{"relaxed_in": "r2SCAN", "place": "the interior of Si₀.₂₅Ge₀.₇₅", "sort": "as an interstitial", "height_over_the_boundary_A": -14.7, "neighbours": "2 Si at 2.19 to 2.21 Å", "largest_move_of_another_atom_A": 0.8, "counts_as_the_interface": false, "energy_eV": {"r2SCAN": 0.01, "HSE06": 0.03}}, {"relaxed_in": "r2SCAN", "place": "the interior of Si₀.₂₅Ge₀.₇₅", "sort": "as an interstitial", "height_over_the_boundary_A": -14.7, "neighbours": "1 Si at 2.16 Å and 1 Ge at 2.40 Å", "largest_move_of_another_atom_A": 1.0, "counts_as_the_interface": false, "energy_eV": {"r2SCAN": 0.03}}, {"relaxed_in": "r2SCAN", "place": "the interface", "sort": "as an interstitial", "height_over_the_boundary_A": -3.5, "neighbours": "2 Si at 2.19 to 2.22 Å", "largest_move_of_another_atom_A": 0.8, "counts_as_the_interface": true, "energy_eV": {"r2SCAN": 0.02, "HSE06": 0.03}, "band_offset_shift_eV": {"r2SCAN": null, "HSE06": null}}, {"relaxed_in": "r2SCAN", "place": "the interface", "sort": "as an interstitial", "height_over_the_boundary_A": -3.5, "neighbours": "1 Si at 2.14 Å and 1 Ge at 2.41 Å", "largest_move_of_another_atom_A": 1.0, "counts_as_the_interface": true, "energy_eV": {"r2SCAN": 0.03}, "band_offset_shift_eV": {"r2SCAN": null}}, {"relaxed_in": "r2SCAN", "place": "the interface", "sort": "as an interstitial", "height_over_the_boundary_A": -2.1, "neighbours": "1 Si at 2.15 Å and 1 Ge at 2.42 Å", "largest_move_of_another_atom_A": 1.0, "counts_as_the_interface": true, "energy_eV": {"r2SCAN": 0.03}, "band_offset_shift_eV": {"r2SCAN": null}}, {"relaxed_in": "r2SCAN", "place": "the interface", "sort": "as an interstitial", "height_over_the_boundary_A": -2.1, "neighbours": "1 Si at 2.15 Å and 1 Ge at 2.41 Å", "largest_move_of_another_atom_A": 1.0, "counts_as_the_interface": true, "energy_eV": {"r2SCAN": 0.0, "HSE06": 0.0}, "band_offset_shift_eV": {"r2SCAN": null, "HSE06": null}}, {"relaxed_in": "r2SCAN", "place": "the interior of Ge", "sort": "in place of Ge", "height_over_the_boundary_A": 12.8, "neighbours": "2 Ge at 2.45 Å", "replaces_atom": 117, "moved_off_that_site_A": 0.8, "counts_as_the_interface": false, "energy_eV": {"r2SCAN": -0.18}}, {"relaxed_in": "r2SCAN", "place": "the interior of Ge", "sort": "as an interstitial", "height_over_the_boundary_A": 13.5, "neighbours": "2 Ge at 2.33 to 2.34 Å", "largest_move_of_another_atom_A": 0.8, "counts_as_the_interface": false, "energy_eV": {"r2SCAN": 0.16, "HSE06": 0.18}}, {"relaxed_in": "r2SCAN", "place": "the interior of Ge", "sort": "as an interstitial", "height_over_the_boundary_A": 15.1, "neighbours": "2 Ge at 2.33 Å", "largest_move_of_another_atom_A": 0.8, "counts_as_the_interface": false, "energy_eV": {"r2SCAN": 0.16}}], "change_in_an_electrons_potential_energy": {"about": "In r²SCAN, with the dopant on that lowest site: the median over the other atoms in slices of 4 Å, against the deep atoms of Si₀.₂₅Ge₀.₇₅.", "height_over_the_boundary_A": [-26, -22, -18, -14, -11, -6, -2, 2, 6, 10, 14, 18, 22, 26], "eV": [-0.01, 0.0, 0.0, 0.0, 0.0, -0.04, -0.14, -0.07, -0.05, -0.04, -0.03, -0.03, -0.02, -0.01]}, "why_null": ["For r²SCAN's shift, HSE06's shift, the lower density's shift, the shift over all sorts of site and a shift in sites: the doped cell has a partly filled band or bent bands, so that the shift depends on where it's read."], "structures": {"about": "Cartesian positions in Å, both relaxed in r²SCAN. The doped one has the lowest site at the interface, and began from PET-MAD's relaxed structure. Atoms count from 1.", "cell": [[7.9337, 0.0, 0.0], [0.0, 7.9337, 0.0], [0.0, 0.0, 56.6369]], "boundary_z": 28.04, "clean": ["Ge 3.970 2.015 0.713", "Ge 0.004 5.982 0.713", "Ge 3.971 5.920 0.713", "Ge 0.004 1.953 0.713", "Si 0.030 0.001 2.122", "Si 3.997 3.967 2.122", "Ge 3.938 0.001 2.108", "Ge -0.028 3.967 2.108", "Si 1.968 0.000 3.495", "Si 5.935 3.967 3.495", "Ge 5.970 0.001 3.479", "Ge 2.004 3.967 3.479", "Ge 1.986 1.965 4.889", "Ge 5.952 5.932 4.889", "Ge 1.985 5.969 4.889", "Ge 5.952 2.003 4.889", "Ge 3.969 2.007 6.322", "Ge 0.002 5.974 6.322", "Ge 3.969 5.927 6.322", "Ge 0.002 1.960 6.322", "Si 0.023 0.000 7.724", "Si 3.990 3.967 7.724", "Ge 3.944 0.000 7.723", "Ge -0.023 3.967 7.723", "Si 1.964 0.000 9.097", "Si 5.931 3.967 9.097", "Ge 5.973 0.000 9.094", "Ge 2.006 3.967 9.094", "Ge 1.984 1.962 10.497", "Ge 5.951 5.929 10.497", "Ge 1.984 5.972 10.497", "Ge 5.950 2.005 10.497", "Ge 3.967 2.005 11.931", "Ge 0.001 5.972 11.931", "Ge 3.967 5.928 11.930", "Ge 0.000 1.961 11.930", "Si 0.020 0.000 13.332", "Si 3.988 3.967 13.331", "Ge 3.945 0.000 13.333", "Ge -0.022 3.967 13.333", "Si 1.962 0.000 14.704", "Si 5.929 3.967 14.705", "Ge 5.972 -0.001 14.704", "Ge 2.006 3.966 14.704", "Ge 1.983 1.961 16.106", "Ge 5.949 5.928 16.106", "Ge 1.982 5.972 16.105", "Ge 5.949 2.005 16.106", "Ge 3.966 2.004 17.539", "Ge -0.001 5.971 17.539", "Ge 3.966 5.928 17.539", "Ge -0.001 1.961 17.539", "Si 0.019 0.000 18.939", "Si 3.986 3.966 18.939", "Ge 3.944 -0.001 18.942", "Ge -0.023 3.966 18.942", "Si 1.960 -0.001 20.312", "Si 5.927 3.966 20.312", "Ge 5.972 -0.001 20.313", "Ge 2.005 3.966 20.313", "Ge 1.981 1.960 21.714", "Ge 5.948 5.926 21.714", "Ge 1.981 5.973 21.714", "Ge 5.948 2.006 21.714", "Ge 3.964 2.002 23.147", "Ge -0.003 5.969 23.147", "Ge 3.964 5.931 23.147", "Ge -0.003 1.964 23.147", "Si 0.015 0.000 24.541", "Si 3.982 3.966 24.541", "Ge 3.946 -0.001 24.557", "Ge -0.021 3.966 24.557", "Si 1.952 -0.001 25.914", "Si 5.919 3.966 25.914", "Ge 5.978 -0.001 25.928", "Ge 2.011 3.966 25.929", "Ge 1.978 1.952 27.324", "Ge 5.945 5.919 27.324", "Ge 1.978 5.980 27.323", "Ge 5.945 2.013 27.323", "Ge 3.962 1.975 28.755", "Ge -0.005 5.942 28.755", "Ge 3.962 5.959 28.755", "Ge -0.005 1.992 28.755", "Ge -0.013 0.000 30.176", "Ge 3.954 3.967 30.176", "Ge 3.972 0.000 30.192", "Ge 0.005 3.967 30.192", "Ge 1.976 0.000 31.605", "Ge 5.943 3.967 31.606", "Ge 5.951 0.000 31.622", "Ge 1.984 3.967 31.621", "Ge 1.980 1.980 33.043", "Ge 5.947 5.946 33.044", "Ge 1.980 5.954 33.043", "Ge 5.947 1.987 33.043", "Ge 3.964 1.982 34.473", "Ge -0.003 5.949 34.473", "Ge 3.964 5.952 34.473", "Ge -0.003 1.985 34.473", "Ge -0.004 0.001 35.902", "Ge 3.963 3.967 35.901", "Ge 3.966 0.000 35.904", "Ge -0.001 3.967 35.904", "Ge 1.981 0.000 37.332", "Ge 5.948 3.967 37.331", "Ge 5.949 0.000 37.334", "Ge 1.982 3.967 37.334", "Ge 1.982 1.983 38.762", "Ge 5.948 5.950 38.762", "Ge 1.981 5.951 38.762", "Ge 5.948 1.984 38.762", "Ge 3.965 1.984 40.192", "Ge -0.002 5.950 40.192", "Ge 3.965 5.951 40.192", "Ge -0.002 1.984 40.192", "Ge -0.001 0.000 41.621", "Ge 3.966 3.967 41.622", "Ge 3.966 0.000 41.622", "Ge -0.001 3.967 41.622", "Ge 1.983 0.001 43.051", "Ge 5.950 3.967 43.052", "Ge 5.950 0.001 43.051", "Ge 1.983 3.968 43.051", "Ge 1.983 1.985 44.481", "Ge 5.950 5.951 44.481", "Ge 1.983 5.951 44.481", "Ge 5.950 1.984 44.481", "Ge 3.966 1.984 45.911", "Ge 0.000 5.951 45.911", "Ge 3.966 5.950 45.911", "Ge 0.000 1.983 45.911", "Ge 0.001 0.000 47.342", "Ge 3.968 3.967 47.342", "Ge 3.966 0.001 47.340", "Ge 0.000 3.967 47.340", "Ge 1.985 0.001 48.772", "Ge 5.952 3.968 48.772", "Ge 5.949 0.001 48.769", "Ge 1.983 3.968 48.769", "Ge 1.984 1.986 50.200", "Ge 5.951 5.953 50.200", "Ge 1.985 5.950 50.200", "Ge 5.951 1.983 50.200", "Ge 3.968 1.988 51.630", "Ge 0.001 5.955 51.630", "Ge 3.968 5.947 51.630", "Ge 0.001 1.980 51.630", "Ge 0.006 0.001 53.068", "Ge 3.972 3.967 53.068", "Ge 3.965 0.000 53.051", "Ge -0.002 3.968 53.052", "Ge 1.995 0.001 54.497", "Ge 5.961 3.967 54.498", "Ge 5.944 0.001 54.481", "Ge 1.976 3.968 54.481", "Ge 1.987 1.993 55.918", "Ge 5.954 5.960 55.918", "Ge 1.987 5.942 55.918", "Ge 5.954 1.975 55.918"], "doped": ["Ge 3.970 2.015 0.690", "Ge 0.003 5.981 0.690", "Ge 3.970 5.920 0.690", "Ge 0.003 1.953 0.690", "Si 0.036 0.001 2.093", "Si 4.003 3.967 2.094", "Ge 3.944 0.001 2.078", "Ge -0.023 3.967 2.079", "Si 1.975 0.001 3.459", "Si 5.942 3.967 3.461", "Ge 5.977 0.001 3.444", "Ge 2.011 3.968 3.445", "Ge 1.998 1.965 4.848", "Ge 5.965 5.933 4.848", "Ge 1.998 5.970 4.848", "Ge 5.965 2.002 4.848", "Ge 3.983 2.007 6.275", "Ge 0.017 5.975 6.275", "Ge 3.983 5.928 6.275", "Ge 0.017 1.960 6.275", "Si 0.043 0.001 7.673", "Si 4.009 3.968 7.670", "Ge 3.965 0.001 7.671", "Ge -0.001 3.968 7.667", "Si 1.987 0.001 9.040", "Si 5.954 3.968 9.034", "Ge 5.995 0.001 9.037", "Ge 2.027 3.968 9.033", "Ge 2.012 1.965 10.432", "Ge 5.980 5.926 10.430", "Ge 2.012 5.970 10.432", "Ge 5.980 2.009 10.430", "Ge 3.999 2.011 11.857", "Ge 0.030 5.970 11.859", "Ge 3.999 5.924 11.857", "Ge 0.030 1.965 11.859", "Si 0.055 0.001 13.248", "Si 4.024 3.968 13.261", "Ge 3.984 0.001 13.242", "Ge 0.014 3.968 13.261", "Si 2.006 0.001 14.603", "Si 5.968 3.968 14.631", "Ge 6.008 0.001 14.612", "Ge 2.043 3.968 14.629", "Ge 2.031 1.948 16.010", "Ge 5.993 5.938 16.018", "Ge 2.031 5.988 16.010", "Ge 5.993 1.998 16.018", "Ge 4.010 1.995 17.446", "Ge 0.052 5.994 17.436", "Ge 4.010 5.940 17.446", "Ge 0.052 1.942 17.436", "Si 0.066 0.001 18.869", "Si 4.046 3.968 18.817", "Ge 3.995 0.001 18.866", "Ge 0.062 3.968 18.784", "Si 2.012 0.001 20.240", "Si 6.024 3.968 20.123", "Ge 6.018 0.001 20.255", "Ge 2.065 3.968 20.187", "Ge 2.035 1.984 21.617", "Ge 6.012 5.864 21.584", "Ge 2.035 5.950 21.618", "Ge 6.012 2.071 21.584", "Ge 4.022 2.092 23.031", "Ge 0.050 5.933 23.054", "Ge 4.023 5.842 23.031", "Ge 0.050 2.003 23.055", "Si 0.275 0.001 24.369", "Si 3.981 3.967 24.550", "Ge 4.898 0.000 23.931", "Ge -0.015 3.968 24.521", "Si 1.478 0.001 26.307", "Si 5.930 3.968 25.905", "Ge 6.435 0.001 25.974", "Ge 1.970 3.967 25.947", "Ge 1.788 2.063 27.503", "Ge 5.939 5.913 27.339", "Ge 1.789 5.873 27.502", "Ge 5.939 2.022 27.339", "Ge 3.903 1.972 28.762", "Ge -0.152 5.862 28.935", "Ge 3.903 5.964 28.762", "Ge -0.152 2.074 28.936", "Ge -0.095 0.001 30.244", "Ge 3.913 3.968 30.201", "Ge 3.909 0.001 30.219", "Ge -0.117 3.968 30.424", "Ge 1.915 0.001 31.647", "Ge 5.810 3.968 31.756", "Ge 5.867 0.001 31.685", "Ge 1.954 3.968 31.694", "Ge 1.931 1.972 33.101", "Ge 5.858 5.970 33.136", "Ge 1.932 5.964 33.101", "Ge 5.858 1.967 33.136", "Ge 3.888 1.966 34.562", "Ge -0.061 5.953 34.523", "Ge 3.888 5.970 34.562", "Ge -0.062 1.983 34.523", "Ge -0.055 0.001 35.955", "Ge 3.900 3.968 35.963", "Ge 3.897 0.001 35.998", "Ge -0.057 3.968 35.950", "Ge 1.912 0.001 37.404", "Ge 5.893 3.968 37.378", "Ge 5.900 0.001 37.390", "Ge 1.920 3.968 37.388", "Ge 1.925 1.988 38.818", "Ge 5.902 5.948 38.810", "Ge 1.926 5.947 38.818", "Ge 5.902 1.987 38.810", "Ge 3.918 1.985 40.234", "Ge -0.053 5.947 40.243", "Ge 3.918 5.950 40.234", "Ge -0.053 1.988 40.243", "Ge -0.045 0.001 41.662", "Ge 3.925 3.968 41.660", "Ge 3.924 0.001 41.658", "Ge -0.046 3.968 41.669", "Ge 1.943 0.001 43.084", "Ge 5.907 3.968 43.090", "Ge 5.907 0.001 43.085", "Ge 1.944 3.968 43.086", "Ge 1.950 1.984 44.509", "Ge 5.914 5.952 44.511", "Ge 1.949 5.951 44.509", "Ge 5.914 1.983 44.511", "Ge 3.934 1.984 45.935", "Ge -0.032 5.952 45.933", "Ge 3.933 5.951 45.935", "Ge -0.032 1.983 45.933", "Ge -0.025 0.001 47.359", "Ge 3.941 3.967 47.360", "Ge 3.940 0.001 47.358", "Ge -0.027 3.967 47.356", "Ge 1.961 0.001 48.785", "Ge 5.928 3.967 48.783", "Ge 5.925 0.001 48.781", "Ge 1.958 3.967 48.781", "Ge 1.966 1.986 50.207", "Ge 5.933 5.952 50.206", "Ge 1.966 5.949 50.207", "Ge 5.933 1.983 50.206", "Ge 3.952 1.988 51.630", "Ge -0.015 5.955 51.631", "Ge 3.952 5.947 51.630", "Ge -0.015 1.980 51.631", "Ge -0.004 0.001 53.063", "Ge 3.963 3.967 53.063", "Ge 3.955 0.001 53.046", "Ge -0.012 3.967 53.046", "Ge 1.986 0.001 54.487", "Ge 5.953 3.967 54.487", "Ge 5.935 0.001 54.470", "Ge 1.968 3.967 54.470", "Ge 1.985 1.993 55.901", "Ge 5.951 5.960 55.901", "Ge 1.985 5.942 55.901", "Ge 5.951 1.975 55.901", "Cl 3.599 0.004 25.957"]}, "notes_on_the_results": {"warnings": ["Inside Ge, r²SCAN puts Cl 0.34 eV lower in place of Ge, so the main value from there isn't counted from its lowest site.", "In r²SCAN Cl lies lower inside Ge than on any site that was found at the interface."]}, "run_times": ["r²SCAN relaxation in our DFT code, 53 runs (160 to 161 atoms): 164 to 1,083 s each on 16 vCPUs (AMD EPYC).", "search of the dopant's sites with the learned potential PET-MAD (160 atoms): 467 s on 16 vCPUs (AMD EPYC).", "r²SCAN single point in our DFT code, 12 runs (2 to 161 atoms): 6 to 115 s each on 16 vCPUs (AMD EPYC).", "r²SCAN relaxation in our DFT code, 11 runs (160 to 321 atoms): 189 to 955 s each on 32 vCPUs (AMD EPYC).", "r²SCAN single point in our DFT code, 19 runs (160 to 161 atoms): 186 to 328 s each on 32 vCPUs (AMD EPYC).", "r²SCAN single point in our DFT code, 5 runs (160 to 321 atoms): 248 to 1,495 s each on 60 vCPUs (AMD EPYC, Intel Xeon).", "HSE06 single point in our DFT code, 10 runs (160 to 161 atoms): 149 to 210 s each on 32 vCPUs (AMD EPYC).", "r²SCAN band edges of a bulk crystal in our DFT code, 4 runs (2 to 8 atoms): 4 to 10 s each on 16 vCPUs (AMD EPYC).", "HSE06 band edges of a bulk crystal in our DFT code, 2 runs (2 to 8 atoms): 7 to 23 s each on 16 vCPUs (AMD EPYC)."]}